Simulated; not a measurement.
{"material": "amorphous SiO₂/largely crystalline HfO₂ with an oxide layer of 75% Pa and 25% Eu", "family": "dipole layers between amorphous silica and largely crystalline hafnia", "design": {"dopant": "Pa", "codopant": "Eu", "share": 25}, "added_cations_1e14_per_cm2": {"Eu": 1.81, "Pa": 5.44}, "method": "Learned potentials made this structure. NEP89 quenched the two films, and PET-MAD relaxed them, and then, with every mass set to 25 u, melted the middle of the stack at 5000 K, held it at 3200 K for 4.5 ps, cooled it to 1400 K in 9 ps and then to 100 K, and relaxed it. r²SCAN in VASP at 420 eV (PAW, Γ point, dipole correction) then relaxed it for up to 12 steps, towards 0.12 eV/Å. Atoms tagged 0 stayed where the potentials put them, and those tagged 2 moved as one body. A threshold shift is the vacuum step of a blank, which is the same stack with a layer of HfO₂, less this stack's. The learned potential is poor for open 4f shells, so it melted Y in place of Eu, and only the DFT relaxation tells the two apart. There Eu is trivalent, with its 4f electrons held in the core, so their levels are left out of the gap. Our DFT code has no PAW file of Eu, Gd or Yb with 4f in the core, so VASP calculated these cells. The undoped ones are our DFT code's.", "check_against_measurements": "This method missed its check: for six elements, differences between mean shifts were 0.32 V off, where 0.25 was allowed and predicting no change gives 0.44. That supports a large change's direction, and not its size. The other quantities are unchecked. No measured shift was compared for Eu. No measured shift was compared for Pa.", "limits": "There is no silicon channel, gate metal or fixed charge, and the layer was put at the interface by hand. The potentials have no explicit long-range electrostatics. PET-MAD's energies favour large dipoles more than r²SCAN's do, so it probably exaggerates differences between layers. The slab's free faces can set its gap. The melt's height is fixed by an assumed volume for each oxide, which the added thickness mostly repeats.", "note": "This is one small glass. Its step scatters from glass to glass by 0.6 to 1.2 V, depending on the layer, so only the mean of many is a prediction. A state's shares are of its weight inside VASP's PAW spheres, and another division would give other shares.", "zero_of_the_shifts": "The blank only adds HfO₂ to HfO₂, which should shift nothing, yet its vacuum step lies 0.26 ± 0.05 V from that of the stack with no layer, for an unknown cause. So the zero of these shifts is unsure by about that much, and those from the blank were mostly more negative than the measured ones.", "threshold_shift_of_all_cells_V": {"mean": -0.34, "standard_error": 0.055, "cells": 128, "mean_from_the_stack_with_no_layer": -0.075}, "r2SCAN": {"vacuum_step_hafnia_less_silica_eV": -2.159, "slab_gap_eV": 2.496, "highest_filled_state_shares": {"Si": 0.01, "O": 0.93, "Hf": 0.0, "Pa": 0.01, "Eu": 0.05}, "lowest_empty_state_shares": {"Si": 0.0, "O": 0.02, "Hf": 0.01, "Pa": 0.97, "Eu": 0.0}, "threshold_shift_V": 0.307, "largest_force_left_eV_per_angstrom": 0.661, "dopants": {"Eu": {"effective_coordination_number": 4.81, "oxygen_bond_angstrom": 2.273, "share_of_its_oxygens_on_Si": 0.78, "share_of_its_oxygens_on_Hf": 0.11}, "Pa": {"effective_coordination_number": 5.33, "oxygen_bond_angstrom": 2.167, "share_of_its_oxygens_on_Si": 0.42, "share_of_its_oxygens_on_Hf": 0.33}}, "Si_O_Si_bridges": 39, "oxygens_on_one_Si": 17, "O_O_bonds": 0}, "structure_from_the_learned_potentials": {"cell_angstrom": [10.5, 10.5, 30.0], "elements": "Si Si Si O O O O O Si O O O O O O O O O Si O Si O O O Si O O O O O Si O Si O O Si Si O Si Si Si O O O Si O O O Si O O Si O Si Si O O O O O O O O Si O O O Si Si O Si Si Hf O O Hf Hf O Hf O O O O O O Hf O Hf O Hf Hf O O Hf Hf O O O O Hf O O Hf O O O O Hf Hf Hf O Hf O O O O O Hf O O O O O Hf O Hf Hf O Hf O O O Hf O Hf O O O O O Hf O O O Pa O O O O O O Pa Pa Pa Eu O O O O Pa O O O O O O Eu Pa O O", "tags": "10100011001001011011010010101011010110001111011001101101000110010101100012212221222112122222121212221112112111221111212111212122111122222121112111111111111111111111111111", "positions_angstrom": [[5.235, 6.683, 10.958], [5.356, 6.507, 6.002], [5.43, 1.794, 9.385], [4.18, 5.397, 5.841], [1.628, 4.806, 5.77], [1.114, 8.47, 7.936], [4.698, 2.698, 10.461], [6.496, 6.24, 11.801], [8.049, 5.33, 6.214], [6.78, 2.412, 8.667], [8.787, 5.61, 12.665], [6.089, 2.103, 6.15], [2.906, 4.525, 8.066], [4.465, 6.105, 18.987], [0.042, 10.028, 6.138], [6.74, 4.167, 13.498], [6.984, 6.622, 14.394], [6.75, 5.894, 5.409], [3.23, 5.506, 9.326], [6.498, 9.409, 12.389], [1.043, 8.726, 6.344], [5.54, 7.916, 9.922], [2.514, 9.02, 5.785], [9.442, 9.755, 8.47], [0.698, 1.782, 9.553], [4.476, 9.098, 7.688], [4.042, 7.18, 11.935], [7.927, 3.803, 6.722], [10.016, 2.001, 10.59], [8.487, 1.21, 6.919], [9.91, 5.492, 11.513], [0.619, 9.21, 10.499], [0.017, 8.71, 9.094], [0.257, 6.859, 11.627], [3.513, 2.834, 6.128], [0.526, 8.417, 11.956], [9.839, 9.647, 14.447], [0.571, 7.324, 5.684], [4.574, 1.642, 6.502], [4.758, 7.742, 8.522], [3.898, 0.146, 17.044], [0.284, 4.177, 11.914], [5.96, 0.442, 10.156], [9.279, 5.048, 15.473], [0.358, 5.767, 6.123], [2.15, 1.997, 9.956], [1.955, 8.609, 12.657], [5.62, 6.753, 7.585], [9.351, 6.058, 8.648], [2.275, 5.044, 10.493], [9.276, 5.154, 10.01], [4.083, 9.208, 6.108], [4.736, 5.441, 10.04], [10.388, 2.609, 12.124], [9.804, 0.37, 7.342], [9.569, 7.473, 9.347], [4.896, 7.964, 5.383], [0.142, 5.61, 7.744], [4.504, 1.344, 8.106], [8.604, 2.843, 17.348], [6.522, 8.891, 15.67], [0.369, 1.413, 8.046], [4.37, 0.25, 5.684], [7.238, 5.654, 13.095], [9.456, 5.36, 5.387], [9.918, 9.125, 12.882], [3.315, 7.041, 8.689], [3.544, 8.603, 12.521], [5.538, 10.477, 11.624], [8.207, 6.273, 7.534], [3.06, 4.377, 6.442], [7.349, 2.369, 7.131], [6.245, 7.31, 19.266], [9.896, 5.107, 24.561], [6.399, 7.914, 24.616], [8.141, 10.156, 20.485], [1.15, 9.065, 24.185], [9.898, 10.356, 24.562], [8.147, 3.814, 24.19], [8.205, 7.848, 18.74], [1.148, 7.595, 22.795], [1.146, 5.07, 22.603], [2.897, 5.107, 24.556], [10.094, 3.94, 19.976], [1.03, 1.521, 19.064], [2.898, 1.231, 23.086], [1.249, 6.007, 14.484], [8.15, 9.064, 24.189], [6.395, 2.664, 24.617], [6.397, 1.228, 23.092], [1.147, 3.815, 24.184], [8.145, 2.343, 22.803], [7.753, 3.034, 19.809], [2.899, 6.481, 23.086], [8.255, 4.813, 20.471], [4.656, 10.32, 22.604], [6.811, 2.007, 15.313], [2.899, 7.917, 24.612], [4.653, 5.071, 22.605], [4.648, 3.814, 24.187], [1.327, 6.32, 19.034], [2.882, 6.204, 21.058], [1.058, 0.011, 20.386], [8.148, 7.594, 22.8], [10.093, 6.73, 17.321], [9.092, 2.528, 13.056], [8.147, 5.067, 22.606], [2.95, 7.575, 18.561], [10.164, 7.628, 19.233], [3.189, 2.589, 18.436], [4.65, 7.595, 22.798], [9.896, 1.228, 23.089], [4.385, 8.521, 19.623], [8.539, 0.467, 18.766], [4.342, 5.538, 14.768], [6.384, 6.004, 20.935], [8.147, 10.318, 22.607], [6.624, 3.545, 18.036], [6.397, 5.105, 24.564], [9.821, 1.138, 20.979], [5.076, 3.346, 19.446], [6.554, 8.944, 20.473], [1.146, 10.32, 22.602], [9.565, 2.127, 19.037], [9.901, 7.916, 24.612], [4.84, 10.321, 20.427], [4.652, 9.065, 24.187], [1.146, 2.344, 22.795], [1.231, 5.001, 20.499], [3.654, 9.039, 17.113], [6.434, 0.921, 20.98], [9.828, 6.304, 20.829], [6.399, 6.478, 23.09], [4.648, 2.345, 22.797], [9.897, 6.479, 23.088], [6.398, 10.355, 24.565], [2.899, 10.357, 24.555], [4.666, 3.139, 17.056], [2.896, 2.667, 24.61], [6.759, 4.492, 16.248], [4.434, 4.9, 20.525], [2.711, 3.697, 20.222], [9.898, 2.666, 24.614], [9.906, 9.121, 20.59], [8.79, 2.896, 15.141], [4.634, 0.506, 15.653], [3.505, 2.965, 13.877], [8.679, 0.294, 14.618], [1.941, 3.922, 17.576], [2.873, 6.677, 16.753], [9.303, 8.328, 15.277], [1.147, 5.186, 16.108], [4.709, 7.376, 15.603], [5.202, 3.55, 14.948], [2.97, 3.262, 11.559], [4.011, 9.873, 11.628], [1.246, 1.938, 12.647], [6.044, 7.076, 17.232], [2.961, 0.635, 20.896], [6.423, 10.418, 14.357], [5.586, 1.16, 12.803], [4.188, 8.748, 14.015], [1.431, 8.91, 19.117], [0.439, 2.972, 15.366], [4.502, 0.668, 18.522], [0.725, 10.257, 14.93], [1.936, 1.462, 14.752], [8.248, 6.815, 16.231], [2.626, 1.178, 16.967], [7.359, 5.331, 18.726]]}, "structure_after_r2SCAN": {"cell_angstrom": [10.5, 10.5, 30.0], "elements": "Si Si Si O O O O O Si O O O O O O O O O Si O Si O O O Si O O O O O Si O Si O O Si Si O Si Si Si O O O Si O O O Si O O Si O Si Si O O O O O O O O Si O O O Si Si O Si Si Hf O O Hf Hf O Hf O O O O O O Hf O Hf O Hf Hf O O Hf Hf O O O O Hf O O Hf O O O O Hf Hf Hf O Hf O O O O O Hf O O O O O Hf O Hf Hf O Hf O O O Hf O Hf O O O O O Hf O O O Pa O O O O O O Pa Pa Pa Eu O O O O Pa O O O O O O Eu Pa O O", "tags": "10100011001001011011010010101011010110001111011001101101000110010101100012212221222112122222121212221112112111221111212111212122111122222121112111111111111111111111111111", "positions_angstrom": [[5.342, 6.601, 10.914], [5.356, 6.507, 6.002], [5.427, 1.798, 9.393], [4.18, 5.397, 5.841], [1.628, 4.806, 5.77], [1.114, 8.47, 7.936], [4.681, 2.702, 10.461], [6.66, 6.132, 11.673], [8.049, 5.33, 6.214], [6.78, 2.412, 8.667], [8.889, 5.232, 12.586], [6.089, 2.103, 6.15], [2.906, 4.525, 8.066], [4.509, 5.709, 19.013], [0.042, 10.028, 6.138], [6.71, 4.01, 13.361], [7.264, 6.353, 14.286], [6.75, 5.894, 5.409], [3.244, 5.508, 9.312], [6.572, 9.415, 12.385], [1.043, 8.726, 6.344], [5.567, 7.881, 9.92], [2.514, 9.02, 5.785], [9.442, 9.755, 8.47], [0.707, 1.696, 9.564], [4.476, 9.098, 7.688], [4.236, 7.048, 12.011], [7.927, 3.803, 6.722], [10.032, 1.711, 10.647], [8.487, 1.21, 6.919], [10.008, 5.29, 11.423], [0.665, 9.098, 10.518], [0.017, 8.71, 9.094], [0.273, 6.688, 11.628], [3.513, 2.834, 6.128], [0.596, 8.239, 11.926], [9.959, 9.424, 14.464], [0.571, 7.324, 5.684], [4.574, 1.642, 6.502], [4.758, 7.742, 8.522], [4.092, -0.195, 17.176], [0.36, 3.929, 11.747], [5.926, 0.46, 10.219], [9.401, 4.952, 15.551], [0.358, 5.767, 6.123], [2.136, 2.027, 9.984], [2.034, 8.34, 12.628], [5.62, 6.753, 7.585], [9.351, 6.058, 8.648], [2.281, 5.121, 10.502], [9.314, 5.069, 9.946], [4.083, 9.208, 6.108], [4.764, 5.4, 9.999], [10.429, 2.388, 12.135], [9.804, 0.37, 7.342], [9.566, 7.464, 9.363], [4.896, 7.964, 5.383], [0.142, 5.61, 7.744], [4.504, 1.344, 8.106], [8.575, 2.419, 17.38], [6.638, 8.42, 15.488], [0.369, 1.413, 8.046], [4.37, 0.25, 5.684], [7.349, 5.442, 12.944], [9.456, 5.36, 5.387], [10.022, 8.945, 12.895], [3.315, 7.041, 8.689], [3.619, 8.445, 12.534], [5.503, 10.448, 11.672], [8.207, 6.273, 7.534], [3.06, 4.377, 6.442], [7.349, 2.369, 7.131], [6.267, 6.942, 19.359], [9.908, 4.638, 24.571], [6.411, 7.445, 24.626], [8.141, 9.547, 20.496], [1.162, 8.596, 24.195], [9.91, 9.888, 24.572], [8.159, 3.346, 24.2], [8.207, 7.651, 19.113], [1.16, 7.126, 22.805], [1.158, 4.602, 22.613], [2.909, 4.639, 24.567], [10.125, 3.47, 19.961], [0.855, 0.906, 18.967], [2.91, 0.763, 23.097], [1.57, 5.355, 14.563], [8.162, 8.595, 24.2], [6.407, 2.196, 24.627], [6.409, 0.759, 23.102], [1.159, 3.346, 24.195], [8.157, 1.875, 22.813], [7.746, 2.686, 19.822], [2.911, 6.013, 23.097], [8.31, 4.403, 20.505], [4.668, 9.852, 22.614], [6.906, 1.843, 15.062], [2.911, 7.449, 24.622], [4.665, 4.603, 22.615], [4.66, 3.346, 24.197], [1.31, 5.759, 18.958], [2.869, 5.767, 21.039], [1.065, -0.423, 20.399], [8.16, 7.126, 22.811], [10.006, 6.631, 17.387], [9.184, 2.354, 13.132], [8.159, 4.599, 22.617], [2.961, 7.13, 18.685], [10.198, 7.2, 19.335], [3.495, 2.354, 18.328], [4.662, 7.127, 22.809], [9.908, 0.76, 23.1], [4.408, 8.14, 19.62], [8.388, 0.018, 18.836], [4.65, 5.45, 14.915], [6.392, 5.554, 20.96], [8.159, 9.85, 22.617], [6.784, 3.289, 18.01], [6.409, 4.636, 24.574], [9.802, 0.677, 21.002], [5.197, 3.057, 19.414], [6.454, 8.474, 20.698], [1.158, 9.852, 22.613], [9.488, 1.614, 19.094], [9.913, 7.448, 24.623], [4.852, 9.898, 20.519], [4.663, 8.596, 24.198], [1.158, 1.875, 22.806], [1.254, 4.486, 20.495], [3.689, 8.724, 17.233], [6.465, 0.456, 21.02], [9.906, 5.829, 20.878], [6.411, 6.01, 23.101], [4.66, 1.877, 22.807], [9.909, 6.011, 23.098], [6.41, 9.886, 24.576], [2.911, 9.889, 24.565], [4.999, 2.795, 17.003], [2.908, 2.199, 24.621], [7.016, 4.218, 16.175], [4.476, 4.503, 20.546], [2.786, 3.268, 20.152], [9.91, 2.198, 24.624], [9.987, 8.689, 20.689], [8.796, 2.854, 15.172], [5.103, 0.027, 15.951], [3.53, 2.844, 13.994], [8.754, 0.033, 14.632], [2.332, 3.573, 17.382], [2.857, 6.451, 16.805], [9.416, 8.098, 15.274], [1.127, 5.065, 16.35], [4.664, 7.344, 15.718], [5.282, 3.403, 14.868], [2.954, 3.322, 11.617], [4.039, 9.71, 11.619], [1.294, 1.785, 12.715], [6.086, 6.861, 17.302], [2.949, 0.206, 20.951], [6.589, 10.239, 14.369], [5.435, 1.002, 12.95], [4.218, 8.646, 14.049], [1.462, 8.395, 19.236], [0.339, 2.795, 15.597], [4.594, 0.337, 18.657], [0.838, 10.003, 15.002], [1.887, 1.376, 14.877], [8.201, 6.676, 16.144], [2.897, 0.896, 16.948], [7.502, 5.05, 18.762]]}, "run_times": ["melt and quench of 2 cells with the learned potential PET-MAD, 64 runs (170 atoms): 2,748 to 5,863 s each on 4 vCPUs (AMD EPYC, Intel Xeon).", "r²SCAN relaxation in VASP, 128 runs (170 atoms): 1,240 to 6,112 s each on 16 vCPUs (AMD EPYC, Intel Xeon).", "HSE06 single point in VASP, 4 runs (170 atoms): 1,778 to 3,280 s each on 16 vCPUs (AMD EPYC)."]}